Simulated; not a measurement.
{"formula": "PdIn", "space_group": "Pm-3m", "property": "sound speeds, the Debye temperature, and rough estimates of the thermal conductivity", "method": {"name": "Christoffel's equation for sound, starting from the crystal as relaxed in MS2", "program": "VASP 6.6.1", "run_in": "MS2", "by_quantity": ["Debye temperature, longitudinal speed of sound, transverse speed of sound: MS2, from the elastic constants"], "in_general": "The elastic constants, from strained cells in the ground state's own method, give the speeds and the Debye temperature. Cahill's model gives the conductivity of a glass, and Slack's formula a rough one for the crystal, with no scattering calculated and the anharmonicity guessed from Poisson's ratio. In our test on 51 measured crystals, with r²SCAN's elastic constants, Slack's was typically off by a factor of 2.6, either way. The ground state's own program gives the stresses. Our own scripts fit the elastic constants to them, and apply the published formulas."}, "values": {"longitudinal_sound_speed_of_a_polycrystal_in_km/s": 4.15, "shear_sound_speed_of_a_polycrystal_in_km/s": 1.79, "Debye_mean_of_the_sound_speeds_in_km/s": 1.98, "highest_sound_speed_in_any_direction_in_km/s": 4.5, "lowest_sound_speed_in_any_direction_in_km/s": 1.2, "acoustic_impedance_of_a_polycrystal_in_MRayl": 44.5, "Debye_temperature_from_the_elastic_constants_in_K": 229, "least_lattice_thermal_conductivity_at_300_K_by_Cahill's_model_in_W/(m_K)": 0.61, "lattice_thermal_conductivity_at_300_K_by_Slack's_formula_in_W/(m_K)": null}, "structure": {"cell": {"a": 3.248}, "sites": [["Pd", "1a", 0, 0, 0], ["In", "1b", 0.5, 0.5, 0.5]], "relaxed_in": "MS2", "starting_structure": "a calculated one from the Materials Project"}, "notes_on_the_results": {"notes": ["Sound, from the elastic constants by VASP's MS2: in a polycrystal 4.15 km/s lengthwise and 1.79 in shear, from a bulk modulus of 139 GPa, a shear modulus of 34.5 GPa and a density of 10.72 g/cm³. Its acoustic impedance is 44.5 MRayl.", "The three waves' speeds in km/s are 3.86, 2.34 and 2.34 along a. Over all directions they range from 1.20 to 4.50.", "Debye temperature: 229 K, from a mean speed of 1.98 km/s, which is over the single crystal's directions and weights the slowest waves most.", "Cahill's model gives 0.61 W/(m K) at 300 K for the conductivity that its lattice would have as a glass, which is roughly the least that it could have.", "In MS2 it is a metal, whose electrons carry and scatter heat, so Slack's estimate is left out."]}, "run_times": {"this_calculation": ["The learned potential PET-OMat, finite-difference Hessian to precondition DFT's relaxation, 2 runs (2 atoms): 1 s each on 4 vCPUs (AMD EPYC).", "VASP, MS2 relaxation in a fixed cell for the elastic constants (2 atoms, 25×25×25 k-mesh, 1 step): 3.9 min on 32 vCPUs (AMD EPYC).", "VASP, MS2 relaxation in a fixed cell for the elastic constants (2 atoms, 25×25×25 k-mesh, 1 step): 6.9 min on 16 vCPUs (AMD EPYC).", "Together these used 3.9 vCPU-hours."]}}